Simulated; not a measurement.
{"formula": "Ti3Fe8Pt", "space_group": "P3m1", "property": "magnetocrystalline anisotropy and orbital moments", "method": {"name": "r²SCAN with spin–orbit coupling, in the projected form, by second variation, summed by tetrahedra, without the spins' canting", "program": "dft", "known_error": "On 20 ferromagnetic metals in our tests, given their measured structures and orders, it had the measured easy direction for 16 and the anisotropy constant within a factor of two for 10, but another order can reverse its sign. r²SCAN has no unique form for spins that can tilt. On 60 random magnets with small cells, in the DFT code but with smearing, older PAW data and coarser k-meshes, the spin–orbit part in its multicollinear form, which we trust less, differed from the projected form's by a median of 21%, and had the other sign for 6."}, "notes": ["With so heavy an element, second variation can be a third off a self-consistent result.", "The anisotropy is for 0 K, and includes the dipolar energy. We haven't tested the orbital moments against measurements.", "An element's sites are numbered as they come in the structure.", "The remaining notes are on the crystal's structure and ground state.", "r²SCAN puts the magnetic metals Cr, Fe and Co too low in energy beside many of their compounds, so one that has been made can seem unstable, most of all where that element is among its competing phases.", "r²SCAN can give a metal moments that are too large, or that the real one lacks, and can choose the wrong order."], "structure": {"cell": {"a": 4.822, "c": 7.836}, "sites": [["Ti", "1a", 0, 0, 0], ["Ti", "1a", 0, 0, 0.3906], ["Ti", "1b", "1/3", "2/3", 0.5284], ["Fe", "1c", "2/3", "1/3", 0.4496], ["Fe", "1c", "2/3", "1/3", 0.9508], ["Fe", "3d", 0.4975, 0.5025, 0.2014], ["Fe", "3d", 0.8355, 0.1645, 0.6995], ["Pt", "1b", "1/3", "2/3", 0.8953]], "relaxed_in": "r²SCAN", "starting_structure": "a calculated one, made by putting other elements into a structure from the Materials Project or the Crystallography Open Database and relaxing it with the learned potential PET-OMat"}, "values": {"anisotropy_constant_MJ_per_m3": -1.88, "anisotropy_energy_meV_per_magnetic_atom": -0.23, "easy_plane_at_right_angles_to": "c", "direction_is_clear_of_the_k_point_error": true, "field_that_turns_it_out_of_the_plane_T": 4.0, "spin_magnetisation_T": 1.19, "orbital_moments_μB": {"spins along c": {"Ti1": -0.046, "Ti2": -0.022, "Ti3": -0.031, "Fe1": 0.033, "Fe2": 0.057, "Fe3": 0.052, "Fe4": 0.056, "Pt": 0.118}, "spins along a": {"Ti1": -0.053, "Ti2": -0.024, "Ti3": -0.036, "Fe1": 0.047, "Fe2": 0.075, "Fe3": 0.052, "Fe4": 0.06, "Pt": 0.13}}}, "ground_state": {"method": "r²SCAN", "program": "dft", "energy_above_hull_meV_per_atom": 55, "magnetic_order": "ferrimagnetic"}, "notes_on_the_results": {"notes": ["Spin–orbit coupling is added to the collinear state by second variation. In r²SCAN the spin moments within atomic spheres are Ti1 −0.95, Ti2 −1.12, Ti3 −0.92, Fe1 2.55, Fe2 2.66, Fe3 2.59, Fe4 2.56, Pt 0.35 μB. The magnetic atoms are taken to be those of Fe1, Fe2, Fe3 and Fe4.", "The spins lie in the plane at right angles to c. Along c they cost 0.232 meV per magnetic atom more, so K = −1.88 MJ/m³, to within about 0.23 from the k-points and how they are summed.", "In meV per magnetic atom, the energy along a less that along c is made of −0.175 from spin–orbit coupling in second variation with smearing, −0.057 from removing the smearing and +0.000 from the dipolar fields between the atoms (without a sample's shape). Half the change in each element's spin–orbit energy is Ti −0.004, Fe −0.054, Pt −0.089. That splits what two elements cause together equally between them, and would add up to the first part if second order were exact.", "Orbital moments are means over a site's atoms, projected on orthogonalised (Löwdin) atomic orbitals, in second variation, and positive where parallel to the atom's spin.", "As a magnet it has no easy axis, and so no magnetic hardness.", "The dipolar part is summed over the spin density of the run without spin–orbit coupling. It leaves out each atom's field on itself, taking an atom to be all the points that lie nearest to it.", "In its projected form, r²SCAN sees the spin density only along the direction that is being tested, so a tilt of the spins away from that direction has no exchange field. Symmetry lets the spins cant when they lie along some of these directions. The projected form leaves out the energy of that canting, which can exceed the whole anisotropy, and reverse its sign.", "The finest k-mesh has 7,776 points. The directions' energies are summed on it by tetrahedra, which have no smearing but converge more slowly with the k-mesh. The density, the spin and orbital moments and the elements' shares have a Gaussian smearing of 0.1 eV. The PAW data and the cutoff, of 627 eV, are the defaults of the DFT code."]}, "run_times": {"this_property": ["r²SCAN single point (12 atoms, 288 k-points, spin-polarised): 28 s on 8 vCPUs (Intel Xeon).", "NumPy and SciPy, dipolar sum over the spin density: 4 s on 8 vCPUs (Intel Xeon).", "r²SCAN single point with force-theorem magnetic anisotropy, continued from the converged state, 2 runs (12 atoms, 288 k-points, spin-polarised): 4.6 min (2,304-point k-mesh for the non-self-consistent bands) and 12 min (7,776-point k-mesh for the non-self-consistent bands) on 8 vCPUs (Intel Xeon).", "Together these used 2.3 vCPU-hours."]}}